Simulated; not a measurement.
{"formula": "Si2ON2", "space_group": "Cmc2_1", "property": "orbital make-up of the electronic states", "method": {"name": "r²SCAN, with Löwdin's projections of the states", "program": "our DFT code", "known_error": "In our tests on 61 crystals, our DFT code and VASP agreed within 0.05 eV on a centre and 1 point on a share nine times in ten, but another choice of orbitals often changes a share by 10 to 60% of itself, and typically moves a centre by 0.1 eV, or by 0.3 for an early metal's d and 0.7 for a metal's p."}, "notes": ["Our DFT code projects the states on free atoms' orbitals, made orthogonal by Löwdin's method, and our own script averages over energy, so counts and shares are approximate.", "A shell's centre is the mean energy of the middle 80% of its filled states, over all its element's atoms, and its marks are the means around their 10% and 90% points. Its count includes its share of the bonds, so a formally empty shell has one too.", "What a shell has below the lowest energy that is counted, as in the 2s bands of N, O and F, is left out, so its count can be short.", "Energies are from the valence-band top, and states are counted down to −12 eV. A shell may have gaps between its marks, so its centre is a mean and needn't be a level. Weight in a distant band can pull a mark far out, and the centre too.", "The shares of the highest filled and the lowest empty state are means over any states that are degenerate with them. Those within 0.3 eV can differ, since a flatter band nearby can outweigh that state.", "The remaining notes are on the crystal's structure and ground state.", "The gap in r²SCAN is typically 20 to 30% too narrow, by our tests."], "caution": "Some of these results are doubtful; see the notes after them.", "values": {"filled_shells": {"Si 3p": {"electrons_per_atom": 1.0, "centre_eV": -5.08, "lower_mark_eV": -7.7, "upper_mark_eV": -2.4}, "O 2p": {"electrons_per_atom": 5.2, "centre_eV": -3.97, "lower_mark_eV": -8.3, "upper_mark_eV": -1.7}, "N 2p": {"electrons_per_atom": 4.6, "centre_eV": -3.52, "lower_mark_eV": -7.4, "upper_mark_eV": -0.6}}, "shares_within_0.3_eV_of_the_valence_band_top_percent": {"N 2p": 81, "O 2p": 14, "Si 3p": 2, "the rest": 3}, "shares_within_0.3_eV_of_the_conduction_band_bottom_percent": {"Si 3p": 8, "N 2p": 1, "O 2p": 1, "the rest": 90}, "shares_of_the_highest_filled_state_percent": {"N 2p": 82, "O 2p": 14, "Si 3p": 2, "the rest": 3}, "shares_of_the_lowest_empty_state_percent": {"Si 3p": 3, "the rest": 97}}, "structure": {"cell": {"a": 8.885, "b": 5.502, "c": 4.856}, "sites": [["Si", "8b", 0.1768, 0.1506, 0], ["O", "4a", 0, 0.2108, 0.0513], ["N", "8b", 0.2183, 0.1241, 0.6552]], "relaxed_in": "r²SCAN", "starting_structure": "a measured one from the Crystallography Open Database"}, "ground_state": {"method": "r²SCAN", "program": "our DFT code", "energy_above_hull_meV_per_atom": 0, "magnetic_order": "none"}, "notes_on_the_results": {"notes": ["The rest of the states lies in shells that aren't named, such as most elements' outer s, or in no orbital, as between the atoms. At the conduction-band bottom it is so large that the named shells are a poor description."]}, "run_times": {"this_property": ["Our DFT code, r²SCAN single point with density of states (10 atoms, 180 k-points, 12×12×12 k-mesh for the density of states): 13 s on 16 vCPUs (AMD EPYC)."]}}